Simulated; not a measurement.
{"formula": "K3NiPd3O8", "space_group": "C2/m", "property": "Bader charges", "method": {"name": "r²SCAN+U (U = 2.4 eV on Ni), with Bader's analysis of the density", "program": "our DFT code", "known_error": "In our tests on over 100 crystals, our DFT code's and VASP's mean charges of an element differed by 0.01 e in the median, and by about 0.3 e at most, in perchlorates, where our DFT code's match a calculation with all the electrons."}, "notes": ["Sites are numbered by element in the order of the structure's list, and are given only where an element's atoms differ by 0.05 e or more.", "A Bader charge is not an oxidation state: in a salt it's usually smaller, and in an alloy it also counts how the atoms share the space.", "Our own script averages the atoms' charges, and gives any maximum of the density on a bond between two like atoms of a non-metal or metalloid to those atoms.", "The remaining notes are on the crystal's structure and ground state.", "r²SCAN+U can choose the wrong magnetic order, or give one to a crystal that really has none."], "caution": "The crystal's structure or ground state is in some doubt; see the notes after the results.", "values": {"mean_charges_e": {"K": 0.85, "Ni": 1.27, "Pd": 1.38, "O": -0.99}, "charges_of_unlike_sites_e": {"Pd1": 1.24, "Pd2": 1.45}, "mean_basin_volumes_Å3": {"K": 17.3, "Ni": 9.5, "Pd": 12.0, "O": 12.7}}, "structure": {"cell": {"a": 10.965, "b": 6.149, "c": 6.927, "beta": 120.68}, "sites": [["K", "2a", 0, 0, 0], ["K", "4e", 0.25, 0.25, 0], ["Ni", "2c", 0, 0, 0.5], ["Pd", "2d", 0, 0.5, 0.5], ["Pd", "4f", 0.25, 0.25, 0.5], ["O", "4i", 0.2265, 0, 0.6708], ["O", "4i", 0.2584, 0, 0.3181], ["O", "8j", 0.0343, 0.255, 0.3355]], "relaxed_in": "r²SCAN+U (U = 2.4 eV on Ni)", "starting_structure": "a calculated one from the Alexandria database"}, "ground_state": {"method": "r²SCAN+U", "program": "our DFT code", "energy_above_hull_meV_per_atom": 54, "magnetic_order": "antiferromagnetic"}, "notes_on_the_results": {"notes": ["The remaining notes are on the crystal's structure and ground state.", "The crystal has moments on Pd, which has no U, and in our tests on such compounds the gap in r²SCAN+U was typically a third of HSE06's."]}, "run_times": {"this_property": ["Our DFT code, r²SCAN+U single point with Bader charges (30 atoms, 98 k-points, spin-polarised): 50 s on 16 vCPUs (AMD EPYC)."]}}